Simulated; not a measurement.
{"formula": "Cr2Ni5Rh2", "space_group": "C2/m", "property": "relaxed structure and formation energy", "method": {"name": "r²SCAN", "program": "dft", "known_error": "On magnetic metals in our tests, it missed measured formation enthalpies by 0.08 eV per atom and volumes by 2% on average. Its competing phases and elements may have used any of our builds. Put on one zero, their energies agreed within 0.13 meV per atom in nine of ten, but about one magnetic run in fifty ended in another state."}, "notes": ["A learned potential took the relaxation's first steps, and DFT finished it. No distortion of lower symmetry was looked for, except any that an order of spins or orbitals brings, so the crystal may be unstable against one.", "The hull is built from a list of measured and predicted phases of these elements, in the same method. Most of those were relaxed by a learned potential and then loosely by DFT, which in a few left the potential's cell as it was.", "In our tests the cohesive energies of 22 transition metals missed by 0.4 eV per atom on average, and a compound carries its elements' errors in proportion.", "The states at the Fermi level are averaged over about 0.1 eV.", "A label such as Ni1 counts that element's sites, in the structure's order.", "The formation energy is relative to antiferromagnetic bcc Cr, ferromagnetic fcc Ni and fcc Rh.", "Our list of phases has no other structure of this formula, so none was compared.", "r²SCAN puts the magnetic metals Cr, Fe and Co too low in energy beside many of their compounds, so one that has been made can seem unstable, most of all where that element is among its competing phases. In our tests, the formation energies of CoSb, Co₂P, Zr₂Co, HfCo₂, FeGe, FeSi and Cr₃Si lay about 0.1 to 0.2 eV per atom above measured ones, but those of Pt's alloys with Cr or Fe (CrPt₃, FePt, FePt₃ and Fe₃Pt) lay about as far below.", "r²SCAN can give a metal moments that are too large, or that the real one lacks, and can choose the wrong order."], "structure": {"cell": {"a": 10.868, "b": 3.58, "c": 5.735, "beta": 108.2}, "sites": [["Cr", "4i", 0.4414, 0, 0.67], ["Ni", "2a", 0, 0, 0], ["Ni", "4i", 0.2185, 0, 0.3294], ["Ni", "4i", 0.3325, 0, 0.9949], ["Rh", "4i", 0.1137, 0, 0.6732]], "relaxed_in": "r²SCAN", "before_relaxation": {"source": "a calculated one from the Alexandria database", "space_group": "C2/m", "cell": {"a": 10.929, "b": 3.571, "c": 5.773, "beta": 108.16}, "sites": [["Cr", "4i", 0.4402, 0, 0.6674], ["Ni", "2a", 0, 0, 0], ["Ni", "4i", 0.2185, 0, 0.3342], ["Ni", "4i", 0.3347, 0, 0.9893], ["Rh", "4i", 0.1105, 0, 0.6719]]}}, "values": {"formation_energy_eV_per_atom": 0.02, "energy_above_hull_meV_per_atom": 86, "cohesive_energy_eV_per_atom": 4.55, "band_gap_eV": 0.0, "states_at_fermi_level_per_eV_per_atom": 1.1, "unenhanced_sommerfeld_coefficient_mJ_per_K2_per_mol_of_atoms": 2.6, "density_g_per_cm3": 9.45, "volume_Å3_per_atom": 11.77, "magnetic_order": "antiferromagnetic", "kind_of_order_is_decided_in_this_method": true, "net_moment_μB_per_formula_unit": 0.0, "dimensions_of_bonding": 3, "is_polar": false, "nearest_neighbours_Å": {"Cr–Ni": 2.5, "Ni–Ni": 2.51, "Ni–Rh": 2.51}, "neighbours": {"Cr": "7 Ni at 2.50 to 2.60 Å, 4 Rh at 2.59 Å and 1 Cr at 2.64 Å [cuboctahedron]", "Ni1": "6 Ni (2 at 2.53 and 4 at 2.55 Å), 4 Cr at 2.54 Å and 2 Rh at 2.55 Å [cuboctahedron]", "Ni2": "3 Cr (2 at 2.50 and 1 at 2.59 Å), 6 Ni at 2.51 to 2.59 Å and 3 Rh (2 at 2.56 and 1 at 2.57 Å) [cuboctahedron]", "Ni3": "2 Cr at 2.50 and 2.60 Å, 3 Rh (1 at 2.51 and 2 at 2.54 Å) and 7 Ni (2 at 2.51, 4 at 2.55 and 1 at 2.59 Å) [cuboctahedron]", "Rh": "7 Ni at 2.51 to 2.57 Å, 4 Cr at 2.59 Å and 1 Rh at 2.64 Å [cuboctahedron]"}, "lowest_mixture_of_other_formulas": [{"formula": "Ni", "share_of_atoms": 0.556}, {"formula": "CrRh", "space_group": "P4/mmm", "share_of_atoms": 0.444, "formation_energy_eV_per_atom": -0.15, "structure_is_by_analogy": true}], "energy_above_that_mixture_meV_per_atom": 86}, "run_times": {"relaxation_and_ground_state": ["The learned potential PET-OMat, first guess at the structure, which DFT may not use (9 atoms): 10 s on 4 vCPUs (AMD EPYC).", "r²SCAN single point (9 atoms, 100 k-points, spin-polarised): 4.1 min on 4 vCPUs (AMD EPYC).", "r²SCAN single point (9 atoms, 432 k-points, spin-polarised, light settings): 3.0 min on 16 vCPUs (AMD EPYC).", "r²SCAN relaxation, 6 runs: from 14 s (9 atoms, 392 k-points, 7 steps) to 75 s (18 atoms, 225 k-points, spin-polarised, 6 steps) on 16 vCPUs (AMD EPYC), summing to 4.9 min.", "r²SCAN single point (9 atoms, 432 k-points, light settings): 17 s on 4 vCPUs (AMD EPYC).", "r²SCAN single point, 20 runs (spin-polarised): from 10 s (9 atoms, 512 k-points, light settings) to 90 s (18 atoms, 512 k-points) on 16 vCPUs (AMD EPYC), summing to 11 min.", "r²SCAN single point with band energies, 2 runs (18 atoms, 512 k-points, bands at 281 k-points, spin-polarised): 1.8 to 2.2 min each on 16 vCPUs (AMD EPYC).", "Together these used 6.5 vCPU-hours."]}}